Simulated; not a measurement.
{"formula": "La3Sn2Ge2", "space_group": "Immm", "property": "optical response and colour of a metal", "method": {"name": "r²SCAN", "program": "dft", "known_error": "In our tests on 21 metals, its reflectance near 633 nm missed the measured one by 4 percentage points in the median, but by 19 to 28 in copper, TiN and AuAl₂, and in an earlier test by 38 in VN."}, "notes": ["The spectrum is that of independent particles, without local fields or spin–orbit coupling. The free electrons' damping isn't calculated, but taken as 0.1 eV. The transitions between bands are smeared by 0.1 eV, and their lifetimes, which would smooth peaks and dips, are left out.", "A reflectance is a flat surface's at normal incidence, and the colour is that of its mirror reflection in daylight. They and ε are means over polarisations. The film is free-standing and has that mean ε, and the sunlight is AM1.5G. The sphere is far smaller than the wavelength, and a value for a range is a mean over photon energy. The dip is the lowest clear local minimum from 390 to 750 nm, and its place is only rough.", "r²SCAN misplaces the f levels of La, so the transitions from or to them are unreliable.", "The lowest plasmon is taken as the first energy at which ε₁ rises through zero with an ε₂ under 2, or under 5 if that zero is sharp. The strongest peak of energy loss can lie far higher. Over 8 eV ε₁ often grazes zero, so the plasmon can be many eV wide, and another zero could have counted. Its energy hasn't been tested against measurement."], "structure": {"cell": {"a": 4.414, "b": 4.676, "c": 19.414}, "sites": [["La", "2a", 0, 0, 0], ["La", "4j", 0.5, 0, 0.1769], ["Sn", "4j", 0.5, 0, 0.3482], ["Ge", "4i", 0, 0, 0.4369]], "relaxed_in": "r²SCAN", "starting_structure": "a calculated one from the Alexandria database"}, "values": {"unscreened_plasma_energy_of_free_electrons_eV": 2.59, "least_unscreened_plasma_energy_over_polarisations_eV": 1.83, "polarisation_of_plasmon_and_onset": "along a", "lowest_plasmon_eV": 12.9, "interband_onset_eV": null, "reflectance_percent": {"450 nm": 46, "550 nm": 44, "633 nm": 43, "650 nm": 45}, "permittivity_at_633_nm": {"ε1": 2.9, "ε2": 13}, "dip_in_reflectance": {"wavelength_nm": 600, "reflectance_percent": 41}, "interband_ε2": {"0.5 eV": 41, "0.75 eV": 32, "1 eV": 34, "1.25 eV": 25, "1.5 eV": 19, "2 eV": 13, "3 eV": 15, "5 eV": 8.1}, "colour_CIELAB": {"L*": 72, "a*": -1, "b*": -4, "C*": 4}, "sunlight_absorbed_by_an_opaque_piece_percent": 49, "daylight_through_a_10_nm_film_percent": 30, "width_of_hyperbolic_range_eV": 0.0, "absorption_of_a_small_sphere_in_water_um2_per_um3": {"400 to 700 nm": 14, "700 to 1350 nm": 6.5}, "mean_interband_ε2_from_800_to_2500_nm": 29}, "ground_state": {"method": "r²SCAN", "program": "dft", "energy_above_hull_meV_per_atom": 78, "magnetic_order": "none"}, "notes_on_the_results": {"notes": ["The free electrons' plasma energy is 2.59 eV (3.4 along a, 1.8 along b and 2.3 along c). The plasmon is given for light polarised along a, where the crystal conducts best. That polarisation's ε₁ first rises through zero at 0.91 eV, but with an ε₂ of 28 that is too damped to count as a plasmon. The lowest zero that is sharp, or has little loss, is the plasmon at 12.90 eV.", "Up to 8 eV, the mean ε₂ of the transitions between bands has a local peak of 17 at 2.4 eV. For light polarised along a, the ε₂ of the transitions between bands is already over 1 at 0.3 eV, the lowest energy that is looked at, so no onset is given. A clear window, in which it stays under 1 just above the plasmon, is looked for only where the plasmon lies under 5 eV.", "At 633 nm, depending on the polarisation, it reflects 43% along a, 41% along b and 45% along c, a contrast of 4 points.", "The absorption of a small sphere of it in water has no strong, clear peak between 0.5 and 5 eV, but rises to 66 μm² per μm³ by 5 eV. The sphere's plasmon needs ε₁ near −3.5 and a small ε₂.", "From 2.48 eV to 3.60 eV, ε₁ is negative for one polarisation and positive for another, and that is the widest of several such stretches. But to count as hyperbolic it has to be larger in size than ε₂ in both, and no such range is 0.05 eV wide. Within that stretch it comes nearest at 2.64 eV, where ε is −7.6 + 16i along a, 6.9 + 9.0i along b and 5.7 + 18i along c."]}, "run_times": {"this_property": ["r²SCAN single point with independent-particle optics (7 atoms, 320 k-points, 160-point k-mesh for the optics, 136 bands, k·p interpolation between the k-points): 2.4 min on 4 vCPUs (Intel Xeon)."]}}